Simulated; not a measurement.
{"formula": "La3Fe2", "space_group": "C2/m", "property": "orbital make-up of the electronic states", "method": {"name": "r²SCAN, with Löwdin's projections of the states", "program": "our DFT code", "known_error": "In our tests on 61 crystals, our DFT code and VASP agreed within 0.05 eV on a centre and 1 point on a share nine times in ten, but another choice of orbitals often changes a share by 10 to 60% of itself, and typically moves a centre by 0.1 eV, or by 0.3 for an early metal's d and 0.7 for a metal's p."}, "notes": ["Our DFT code projects the states on free atoms' orbitals, made orthogonal by Löwdin's method, and our own script averages over energy, so counts and shares are approximate.", "A shell's centre is the mean energy of the middle 80% of its filled states, over all its element's atoms, and its marks are the means around their 10% and 90% points. Its count includes its share of the bonds, so a formally empty shell has one too.", "Energies are from the Fermi level, and states are counted down to −12 eV, or −17 for La 5d. A shell may have gaps between its marks, so its centre is a mean and needn't be a level. Weight in a distant band can pull a mark far out, and the centre too.", "Densities of states are of both spins, and are converged to about 5%, except beside narrow peaks and in dips. Those at the Fermi level are averaged over about 0.1 eV, so beside a steep edge they take in its tail.", "The rest of the states lies in shells that aren't named, such as most elements' outer s, or in no orbital, as between the atoms. Most metals' empty p shells aren't projected on, so their neighbours' counts and shares take in part of that weight.", "The d shell of La is wide enough to take in part of the neighbours' states, so its weight in the filled states and at the Fermi level can be too high.", "The f shell of La is empty in the free atom, so its count is mixed in from other states, and its weight in the filled states and at the Fermi level depends much on the projection.", "The remaining notes are on the crystal's structure and ground state.", "r²SCAN puts the magnetic metals Cr, Fe and Co too low in energy beside many of their compounds, so one that has been made can seem unstable, most of all where that element is among its competing phases.", "r²SCAN can give a metal moments that are too large, or that the real one lacks, and can choose the wrong order."], "values": {"filled_shells": {"La 5d": {"electrons_per_atom": 2.4, "centre_eV": -1.38, "lower_mark_eV": -3.1, "upper_mark_eV": -0.3}, "La 4f": {"electrons_per_atom": 0.1, "centre_eV": -1.05, "lower_mark_eV": -2.9, "upper_mark_eV": -0.2}, "Fe 3d": {"electrons_per_atom": 6.7, "centre_eV": -2.44, "lower_mark_eV": -3.7, "upper_mark_eV": -0.7}}, "states_at_the_fermi_level_per_eV_per_atom": 0.99, "mean_states_per_eV_per_atom_in_ranges_from_the_fermi_level": {"−1.5 to 0 eV": 1.24, "−0.3 to 0 eV": 1.02, "0 to 0.3 eV": 1.17, "0 to 1.5 eV": 1.52}, "shares_at_the_fermi_level_percent": {"La 5d": 55, "Fe 3d": 25, "La 4f": 6, "the rest": 14}, "states_at_the_fermi_level_per_eV_per_atom_of_its_element": {"La 5d": 0.92, "La 4f": 0.1, "Fe 3d": 0.62}}, "structure": {"cell": {"a": 14.143, "b": 4.064, "c": 10.519, "beta": 112.18}, "sites": [["La", "4i", 0.1128, 0, 0.172], ["La", "4i", 0.3659, 0, 0.1284], ["La", "4i", 0.3644, 0, 0.501], ["Fe", "4i", 0.0388, 0, 0.6296], ["Fe", "4i", 0.2207, 0, 0.7334]], "relaxed_in": "r²SCAN", "starting_structure": "a guess, made by putting other elements into a known structure and scaling its cell"}, "ground_state": {"method": "r²SCAN", "program": "our DFT code", "energy_above_hull_meV_per_atom": 214, "magnetic_order": "antiferromagnetic"}, "notes_on_the_results": {"notes": ["Within 1.5 eV of the Fermi level the density of states, per eV and atom and averaged over about 0.1 eV, is highest (1.78) at +1.35 eV. Within 1.5 eV of the Fermi level it is lowest (0.79) at the lower end of that range."]}, "run_times": {"this_property": ["Our DFT code, r²SCAN single point with density of states (20 atoms, 243 k-points, 1,445-point k-mesh for the density of states, spin-polarised): 11 min on 16 vCPUs (Intel Xeon)."]}}